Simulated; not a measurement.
{"formula": "YZr2Co9", "space_group": "R3m", "property": "magnetocrystalline anisotropy and orbital moments", "method": {"name": "r²SCAN with spin–orbit coupling, in the projected form, by second variation, summed by tetrahedra, without the spins' canting", "program": "dft", "known_error": "On 20 ferromagnetic metals in our tests, given their measured structures and orders, it had the measured easy direction for 16 and the anisotropy constant within a factor of two for 10, but another order can reverse its sign. r²SCAN has no unique form for spins that can tilt. On 60 random magnets with small cells, in the DFT code but with smearing, older PAW data and coarser k-meshes, the spin–orbit part in its multicollinear form, which we trust less, differed from the projected form's by a median of 21%, and had the other sign for 6."}, "notes": ["The anisotropy field is 2K/M, the magnetic hardness is √(K/μ₀M²), and the bound on the energy product is for a coercivity as large as that field.", "The anisotropy is for 0 K, and includes the dipolar energy. We haven't tested the orbital moments against measurements.", "An element's sites are numbered as they come in the structure.", "The remaining notes are on the crystal's structure and ground state.", "r²SCAN puts the magnetic metals Cr, Fe and Co too low in energy beside many of their compounds, so one that has been made can seem unstable, most of all where that element is among its competing phases.", "r²SCAN can give a metal moments that are too large, or that the real one lacks, and can choose the wrong order."], "caution": "The crystal's structure or ground state is in some doubt; see the notes after the results.", "structure": {"cell": {"a": 4.867, "c": 24.101}, "sites": [["Y", "3a", 0, 0, 0], ["Zr", "3a", 0, 0, 0.1419], ["Zr", "3a", 0, 0, 0.2795], ["Co", "3a", 0, 0, 0.4719], ["Co", "3a", 0, 0, 0.6417], ["Co", "3a", 0, 0, 0.8113], ["Co", "9b", 0.1635, 0.8365, 0.5568], ["Co", "9b", 0.1692, 0.8308, 0.3936]], "relaxed_in": "r²SCAN", "starting_structure": "a calculated one from the Materials Project"}, "values": {"anisotropy_constant_MJ_per_m3": 1.53, "anisotropy_energy_meV_per_magnetic_atom": 0.17, "easy_axis": "c", "direction_is_clear_of_the_k_point_error": true, "anisotropy_field_T": 4.8, "magnetic_hardness_parameter": 1.74, "bound_on_the_energy_product_kJ_per_m3": 126, "spin_magnetisation_T": 0.8, "orbital_moments_μB": {"spins along c": {"Y": -0.018, "Zr1": -0.029, "Zr2": -0.022, "Co1": 0.107, "Co2": 0.096, "Co3": 0.108, "Co4": 0.079, "Co5": 0.089}, "spins along a": {"Y": -0.015, "Zr1": -0.027, "Zr2": -0.023, "Co1": 0.081, "Co2": 0.082, "Co3": 0.079, "Co4": 0.081, "Co5": 0.085}}}, "ground_state": {"method": "r²SCAN", "program": "dft", "energy_above_hull_meV_per_atom": 79, "magnetic_order": "ferromagnetic"}, "notes_on_the_results": {"notes": ["Spin–orbit coupling is added to the collinear state by second variation. In r²SCAN the spin moments within atomic spheres are Y −0.26, Zr1 −0.44, Zr2 −0.44, Co1 1.70, Co2 1.52, Co3 1.70, Co4 1.56, Co5 1.64 μB. The magnetic atoms are taken to be those of Co1, Co2, Co3, Co4 and Co5.", "The easy axis is c. Spins at right angles to it, along a, cost 0.174 meV per magnetic atom more, so K = 1.53 MJ/m³, to within about 0.08 from the k-points and how they are summed.", "In meV per magnetic atom, the energy along a less that along c is made of +0.174 from spin–orbit coupling in second variation with smearing, −0.007 from removing the smearing and +0.007 from the dipolar fields between the atoms (without a sample's shape). Half the change in each element's spin–orbit energy is Y +0.001, Zr +0.017, Co +0.153. That splits what two elements cause together equally between them, and would add up to the first part if second order were exact.", "Orbital moments are means over a site's atoms, projected on orthogonalised (Löwdin) atomic orbitals, in second variation, and positive where parallel to the atom's spin.", "The dipolar part is summed over the spin density of the run without spin–orbit coupling. It leaves out each atom's field on itself, taking an atom to be all the points that lie nearest to it. With touching spheres as the atoms, it would be +0.008 meV per magnetic atom, in place of +0.007.", "In its projected form, r²SCAN sees the spin density only along the direction that is being tested, so a tilt of the spins away from that direction has no exchange field. Symmetry lets the spins cant when they lie along some of these directions. The projected form leaves out the energy of that canting, which can exceed the whole anisotropy, and reverse its sign.", "By the DFT code's own check, the state without spin–orbit coupling may be unstable. No lower one was sought, and it could have another anisotropy.", "The finest k-mesh has 2,048 points. The directions' energies are summed on it by tetrahedra, which have no smearing but converge more slowly with the k-mesh. The density, the spin and orbital moments and the elements' shares have a Gaussian smearing of 0.1 eV. The PAW data and the cutoff, of 561 eV, are the defaults of the DFT code.", "The remaining notes are on the crystal's structure and ground state.", "Another structure of this formula, one from Alexandria in space group R-3m, lies 44 meV per atom below the crystal."]}, "run_times": {"this_property": ["r²SCAN single point (12 atoms, 256 k-points, spin-polarised): 1.9 min on 4 vCPUs (Intel Xeon).", "NumPy and SciPy, dipolar sum over the spin density: 12 s on 4 vCPUs (Intel Xeon).", "r²SCAN single point with force-theorem magnetic anisotropy, continued from the converged state (12 atoms, 256 k-points, 2,048-point k-mesh for the non-self-consistent bands, spin-polarised): 15 min on 4 vCPUs (Intel Xeon).", "Together these used 67 vCPU-minutes."]}}